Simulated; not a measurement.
{"formula": "C10H7N3O5Zn", "space_group": "Cc", "property": "Bader charges", "method": {"name": "r²SCAN+rVV10, with Bader's analysis of the density", "program": "our DFT code", "known_error": "In our tests on over 100 crystals, our DFT code's and VASP's mean charges of an element differed by 0.01 e in the median, and by about 0.3 e at most, in perchlorates, where our DFT code's match a calculation with all the electrons."}, "notes": ["Sites are numbered by element in the order of the structure's list, and are given only where an element's atoms differ by 0.05 e or more.", "A Bader charge is not an oxidation state: in a salt it's usually smaller, and in an alloy it also counts how the atoms share the space.", "Our own script averages the atoms' charges, and gives any maximum of the density on a bond between two like atoms of a non-metal or metalloid to those atoms.", "The remaining notes are on the crystal's structure and ground state.", "The gap in r²SCAN+rVV10 is typically 20 to 30% too narrow, by our tests."], "structure": {"cell": {"a": 11.214, "b": 10.023, "c": 9.801, "beta": 117.21}, "sites": [["Zn", "4a", 0.0009, 0.065, -0.005], ["C", "4a", 0.0129, 0.2589, 0.1872], ["C", "4a", 0.0419, 0.3797, 0.5621], ["C", "4a", 0.0759, 0.3362, 0.4498], ["C", "4a", 0.1489, 0.369, 0.853], ["C", "4a", 0.1707, 0.0563, 0.8377], ["C", "4a", 0.2708, 0.436, 0.7474], ["C", "4a", 0.3129, 0.0906, 0.8745], ["C", "4a", 0.345, 0.136, 0.7612], ["C", "4a", 0.4117, 0.0854, 0.0271], ["C", "4a", 0.4763, 0.1744, 0.7995], ["O", "4a", 0.0816, 0.0518, 0.7015], ["O", "4a", 0.13, 0.2621, 0.2047], ["O", "4a", 0.1521, 0.0387, 0.9553], ["O", "4a", 0.3988, 0.2975, 0.2885], ["O", "4a", 0.4186, 0.3069, 0.5806], ["N", "4a", 0.1467, 0.3922, 0.7143], ["N", "4a", 0.268, 0.3967, 0.9641], ["N", "4a", 0.3441, 0.4399, 0.896], ["H", "4a", 0.064, 0.33, 0.8644], ["H", "4a", 0.1778, 0.3077, 0.4778], ["H", "4a", 0.2673, 0.1412, 0.6437], ["H", "4a", 0.301, 0.4652, 0.6621], ["H", "4a", 0.3105, 0.2758, 0.2794], ["H", "4a", 0.3791, 0.3308, 0.1868], ["H", "4a", 0.3853, 0.0547, 0.1154]], "relaxed_in": "r²SCAN+rVV10", "starting_structure": "a measured one from the Crystallography Open Database"}, "values": {"mean_charges_e": {"Zn": 1.41, "C": 0.59, "O": -1.26, "N": -1.01, "H": 0.29}, "charges_of_unlike_sites_e": {"C1": 1.73, "C2": 0.33, "C3": -0.01, "C4": 1.03, "C5": 1.74, "C6": 1.1, "C7": 0.0, "C8": -0.03, "C9": 0.01, "C10": -0.01, "N1": -1.39, "N2": -0.77, "N3": -0.86, "H1": 0.22, "H2": 0.13, "H3": 0.11, "H4": 0.21, "H5": 0.64, "H6": 0.62, "H7": 0.11}, "mean_basin_volumes_Å3": {"Zn": 10.0, "C": 8.6, "O": 16.5, "N": 12.2, "H": 4.1}}, "ground_state": {"method": "r²SCAN+rVV10", "program": "our DFT code", "energy_above_hull_meV_per_atom": 206, "magnetic_order": "none"}, "run_times": {"this_property": ["Our DFT code, r²SCAN+rVV10 single point with Bader charges (52 atoms, 100 k-points): 49 s on 16 vCPUs (AMD EPYC)."]}}